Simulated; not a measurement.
{"formula": "MnRh3Zn2", "space_group": "Cmmm", "property": "relaxed structure and formation energy", "method": {"name": "r²SCAN", "program": "dft", "known_error": "On magnetic metals in our tests, it missed measured formation enthalpies by 0.08 eV per atom and volumes by 2% on average. Its competing phases and elements may have used any of our builds. Put on one zero, their energies agreed within 0.13 meV per atom in nine of ten, but about one magnetic run in fifty ended in another state."}, "notes": ["A learned potential took the relaxation's first steps, and DFT finished it. No distortion of lower symmetry was looked for, except any that an order of spins or orbitals brings, so the crystal may be unstable against one.", "The hull is built from a list of measured and predicted phases of these elements, in the same method. Most of those were relaxed by a learned potential and then loosely by DFT, which in a few left the potential's cell as it was.", "In our tests the cohesive energies of 22 transition metals missed by 0.4 eV per atom on average, and a compound carries its elements' errors in proportion.", "The states at the Fermi level are averaged over about 0.1 eV.", "A label such as Rh1 counts that element's sites, in the structure's order.", "The formation energy is relative to antiferromagnetic δ-Mn (lower in r²SCAN than its usual form), fcc Rh and hcp Zn.", "Our list of phases has no other structure of this formula, so none was compared.", "r²SCAN can give a metal moments that are too large, or that the real one lacks, and can choose the wrong order."], "structure": {"cell": {"a": 4.253, "b": 12.746, "c": 5.949}, "sites": [["Mn", "4i", 0, 0.1659, 0], ["Rh", "4k", 0, 0, 0.2505], ["Rh", "8n", 0, 0.3329, 0.2511], ["Zn", "2b", 0.5, 0, 0], ["Zn", "2c", 0.5, 0, 0.5], ["Zn", "4j", 0, 0.1667, 0.5]], "relaxed_in": "r²SCAN", "before_relaxation": {"source": "a calculated one from the Alexandria database", "space_group": "Cmmm", "cell": {"a": 4.276, "b": 12.833, "c": 6.012}, "sites": [["Mn", "4i", 0, 0.1644, 0], ["Rh", "4k", 0, 0, 0.2507], ["Rh", "8n", 0, 0.3312, 0.2455], ["Zn", "2b", 0.5, 0, 0], ["Zn", "2c", 0.5, 0, 0.5], ["Zn", "4j", 0, 0.1669, 0.5]]}}, "values": {"formation_energy_eV_per_atom": -0.455, "energy_above_hull_meV_per_atom": 0, "cohesive_energy_eV_per_atom": 4.2, "band_gap_eV": 0.0, "states_at_fermi_level_per_eV_per_atom": 0.49, "unenhanced_sommerfeld_coefficient_mJ_per_K2_per_mol_of_atoms": 1.16, "density_g_per_cm3": 10.18, "volume_Å3_per_atom": 13.44, "magnetic_order": "antiferromagnetic", "kind_of_order_is_decided_in_this_method": true, "net_moment_μB_per_formula_unit": 0.0, "dimensions_of_bonding": 3, "is_polar": false, "nearest_neighbours_Å": {"Rh–Zn": 2.58, "Mn–Rh": 2.59}, "neighbours": {"Mn": "8 Rh (2 at 2.59 and 6 at 2.60 Å), 4 Zn (2 at 2.97 and 2 at 3.00 Å) and 2 Mn at 3.02 Å", "Rh1": "2 Mn at 2.59 Å, 6 Zn (4 at 2.59 and 2 at 2.60 Å) and 6 Rh (1 at 2.97, 1 at 2.98 and 4 at 3.01 Å)", "Rh2": "5 Zn (1 at 2.58, 3 at 2.59 and 1 at 2.60 Å), 3 Mn at 2.60 Å and 6 Rh at 2.96 to 3.01 Å", "Zn1": "8 Rh at 2.60 Å, 2 Zn at 2.97 Å and 4 Mn at 3.00 Å", "Zn2": "8 Rh at 2.59 Å and 6 Zn (2 at 2.97 and 4 at 3.01 Å)", "Zn3": "8 Rh (2 at 2.58 and 6 at 2.59 Å), 2 Mn at 2.97 Å and 4 Zn (2 at 3.00 and 2 at 3.01 Å)"}, "lowest_mixture_of_other_formulas": [{"formula": "MnRh6Zn5", "space_group": "Cmmm", "share_of_atoms": 0.5, "formation_energy_eV_per_atom": -0.447, "structure_is_from": "Alexandria"}, {"formula": "MnRh2Zn", "space_group": "Fm-3m", "share_of_atoms": 0.5, "formation_energy_eV_per_atom": -0.461, "structure_is_from": "the Materials Project"}], "energy_above_that_mixture_meV_per_atom": 0}, "run_times": {"relaxation_and_ground_state": ["The learned potential PET-OMat, first guess at the structure, which DFT may not use (12 atoms): 10 s on 4 vCPUs (AMD EPYC).", "r²SCAN single point (12 atoms, 72 k-points, spin-polarised): 16 s on 4 vCPUs (AMD EPYC).", "r²SCAN single point, 18 runs (spin-polarised): from 8 s (12 atoms, 270 k-points, light settings) to 44 s (24 atoms, 288 k-points) on 16 vCPUs (AMD EPYC), summing to 6.3 min.", "r²SCAN relaxation, 2 runs (spin-polarised): 19 s (12 atoms, 216 k-points, 6 steps) and 44 s (24 atoms, 135 k-points, 5 steps) on 16 vCPUs (AMD EPYC).", "r²SCAN single point with band energies (24 atoms, 288 k-points, bands at 127 k-points, spin-polarised): 1.7 min on 16 vCPUs (AMD EPYC).", "Together these used 2.4 vCPU-hours."]}}